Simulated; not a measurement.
{"formula": "TaCoAu", "space_group": "I4mm", "property": "optical response and colour of a metal", "method": {"name": "r²SCAN", "program": "dft", "known_error": "In our tests on 21 metals, its reflectance near 633 nm missed the measured one by 4 percentage points in the median, but by 19 to 28 in copper, TiN and AuAl₂, and in an earlier test by 38 in VN."}, "notes": ["The spectrum is that of independent particles, without local fields or spin–orbit coupling. The free electrons' damping isn't calculated, but taken as 0.1 eV. The transitions between bands are smeared by 0.1 eV, and their lifetimes, which would smooth peaks and dips, are left out.", "A reflectance is a flat surface's at normal incidence, and the colour is that of its mirror reflection in daylight. They and ε are means over polarisations. The film is free-standing and has that mean ε, and the sunlight is AM1.5G. The sphere is far smaller than the wavelength, and a value for a range is a mean over photon energy.", "The lowest plasmon is taken as the first energy at which ε₁ rises through zero with an ε₂ under 2, or under 5 if that zero is sharp. The strongest peak of energy loss can lie far higher. Over 8 eV ε₁ often grazes zero, so the plasmon can be many eV wide, and another zero could have counted. Its energy hasn't been tested against measurement.", "The remaining notes are on the crystal's structure and ground state.", "r²SCAN puts the magnetic metals Cr, Fe and Co too low in energy beside many of their compounds, so one that has been made can seem unstable, most of all where that element is among its competing phases.", "r²SCAN can give a metal moments that are too large, or that the real one lacks, and can choose the wrong order."], "caution": "Some of these results are doubtful; see the notes after them.", "values": {"unscreened_plasma_energy_of_free_electrons_eV": 1.6, "polarisation_of_plasmon_and_onset": "across c", "lowest_plasmon_eV": 13.28, "interband_onset_eV": null, "reflectance_percent": {"450 nm": 57, "550 nm": 56, "633 nm": 55, "650 nm": 54}, "permittivity_at_633_nm": {"ε1": 22, "ε2": 29}, "interband_ε2": {"0.5 eV": 23, "0.75 eV": 20, "1 eV": 21, "1.25 eV": 22, "1.5 eV": 24, "2 eV": 29, "3 eV": 26, "5 eV": 11}, "colour_CIELAB": {"L*": 79, "a*": 0, "b*": -1, "C*": 1}, "sunlight_absorbed_by_an_opaque_piece_percent": 46, "daylight_through_a_10_nm_film_percent": 13, "width_of_hyperbolic_range_eV": null, "absorption_of_a_small_sphere_in_water_um2_per_um3": {"400 to 700 nm": 7.4, "700 to 1350 nm": 2.5}, "mean_interband_ε2_from_800_to_2500_nm": 21}, "structure": {"cell": {"a": 3.257, "c": 8.584}, "sites": [["Ta", "2a", 0, 0, 0], ["Co", "2a", 0, 0, 0.3576], ["Au", "2a", 0, 0, 0.6837]], "relaxed_in": "r²SCAN", "starting_structure": "a calculated one from the Alexandria database"}, "ground_state": {"method": "r²SCAN", "program": "dft", "energy_above_hull_meV_per_atom": 43, "magnetic_order": "antiferromagnetic"}, "notes_on_the_results": {"notes": ["The free electrons' plasma energy is 1.60 eV (1.8 across c and 1.2 along c). The plasmon is given for light polarised across c, where the crystal conducts best. That polarisation's ε₁ first rises through zero at 0.21 eV, but with an ε₂ of 39 that is too damped to count as a plasmon. The lowest zero that is sharp, or has little loss, is the plasmon at 13.28 eV.", "Up to 8 eV, the mean ε₂ of the transitions between bands has a local peak of 31 at 2.2 eV. For light polarised across c, the ε₂ of the transitions between bands is already over 1 at 0.3 eV, the lowest energy that is looked at, so no onset is given. A clear window, in which it stays under 1 just above the plasmon, is looked for only where the plasmon lies under 5 eV.", "At 633 nm, depending on the polarisation, it reflects 54% across c and 58% along c, a contrast of 5 points by the unrounded values.", "The absorption of a small sphere of it in water has no strong, clear peak between 0.5 and 5 eV, but rises to 51 μm² per μm³ by 5 eV. The sphere's plasmon needs ε₁ near −3.5 and a small ε₂.", "From 6.08 eV to 6.85 eV, ε₁ is negative for one polarisation and positive for another, and that is the widest of several such stretches. But to count as hyperbolic it has to be larger in size than ε₂ in both, and no such range is 0.05 eV wide. Within that stretch it comes nearest at 6.48 eV, where ε is −2.8 + 8.4i across c and 2.2 + 6.8i along c.", "r²SCAN puts the filled d bands of Au too high, so any transitions from them begin too low, in a true metal by some tenths of an eV. These are the figures of the magnetic order that is given, and can change much with that order. The plasma energy and colour can be far off if the moments are false. Its magnetic order, with its orbitals, has less symmetry than the structure, and so adds to any difference between polarisations. Domains, or warmth, would average that part out.", "The order of its spins splits polarisations that the structure makes alike, so its contrast between polarisations and any hyperbolic range may owe something to that order, and aren't given as values.", "The remaining notes are on the crystal's structure and ground state.", "In its magnetic order, a distortion strains the crystal by up to 2.1%, which is averaged out in the structure that is given."]}, "run_times": {"this_property": ["r²SCAN single point with independent-particle optics (6 atoms, 972 k-points, 99 bands, k·p interpolation between the k-points, spin-polarised): 98 s on 16 vCPUs (AMD EPYC)."]}}